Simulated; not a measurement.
{"formula": "CuMg14AlO16", "space_group": "P4/mmm", "property": "refractive index and optical absorption", "method": {"name": "r²SCAN by independent particles, moved to HSE06's gap, without excitons, local fields, phonons or spin–orbit coupling", "program": "dft", "known_error": "In our tests on 54 crystals with direct gaps over 1.2 eV, it missed the refractive index measured below the gap by 3% on average, while Abbe numbers were about a quarter too high, and absorption near the edge was often only half the measured."}, "notes": ["The onsets share the error of HSE06's gap. In our tests on 80 compounds of Cu or Ag, HSE06 missed the measured gap by 0.35 eV on average, and was usually too narrow.", "The remaining notes are on the crystal's structure and ground state.", "r²SCAN binds monovalent Cu in oxides too weakly against divalent Cu and the metal, by about 0.1 eV for each Cu atom in our test against measurement. So it makes Cu₂O unstable against CuO and Cu, though the real one is stable.", "r²SCAN puts Cu's and Ag's filled d levels too high, so such a compound's gap is typically 0.8 to 1.5 eV too narrow, and can close."], "caution": "Some of these results are doubtful; see the notes after them.", "structure": {"cell": {"a": 8.441, "c": 4.178}, "sites": [["Cu", "1a", 0, 0, 0], ["Mg", "2f", 0, 0.5, 0], ["Mg", "4j", 0.2447, 0.2447, 0], ["Mg", "4m", 0.2453, 0, 0.5], ["Mg", "4o", 0.2479, 0.5, 0.5], ["Al", "1c", 0.5, 0.5, 0], ["O", "1b", 0, 0, 0.5], ["O", "1d", 0.5, 0.5, 0.5], ["O", "2e", 0, 0.5, 0.5], ["O", "4k", 0.2509, 0.2509, 0.5], ["O", "4l", 0.269, 0, 0], ["O", "4n", 0.2717, 0.5, 0]], "relaxed_in": "r²SCAN", "starting_structure": "a calculated one from the Alexandria database"}, "values": {"refractive_index_at_long_wavelengths": 1.71, "electronic_permittivity": 2.92, "refractive_index_at_589_nm": 1.73, "refractive_index_at_589_nm_by_polarisation": {"across c": 1.72, "along c": 1.73}, "birefringence_at_long_wavelengths": 0.008, "birefringence_at_589_nm": 0.011, "abbe_number": null, "onset_of_direct_absorption_at_1_per_μm_eV": 4.23, "onset_above_band_gap_eV": 1.86, "onset_of_direct_absorption_at_10_per_μm_eV": 7.02, "direct_absorption_at_589_nm_per_μm": 0, "efficiency_of_an_ideal_solar_cell_0.5_μm_thick_by_direct_absorption_percent": 0.1}, "ground_state": {"method": "r²SCAN", "program": "dft", "energy_above_hull_meV_per_atom": 71, "magnetic_order": "none"}, "notes_on_the_results": {"notes": ["Every transition is moved up by 1.61 eV, which makes the least direct gap 3.44 eV, as in HSE06. The band gap in HSE06 is 2.37 eV, and without phonons nothing is absorbed between the two. The calculated cell is nearly 16 copies of a smaller one, whose bands it folds together, so the least direct gap here may be an indirect gap of that smaller cell.", "The transition across r²SCAN's least direct gap, at Γ in this cell's folded zone, is forbidden or nearly so: its Kane energy 2|p|²/m is under 0.01 eV. No transition at that point up to 3.0 eV higher has a mean Kane energy of 1 eV.", "Direct absorption that is under 1 per μm, but can still matter in a thick piece, begins at the least direct gap of 3.44 eV.", "Some polarisation reaches 1 per μm at 4.01 eV, and at 4.94 eV all of them do, a spread of 0.93 eV. By axis, it is first reached at 4.94 eV across c and 4.01 eV along c.", "The mean index rises by 0.0128 from 656 to 486 nm, for an Abbe number of 56.8, which doesn't count, since with phonons the crystal would absorb some of that light across its indirect gap.", "Sunlight (AM1.5G) offers 7.9 mA/cm² above the band gap of 2.37 eV, of which a film 500 nm thick on a mirror, with no reflection at its front, absorbs 0.1 by direct transitions. With only the radiative loss of a perfect absorber with that gap, a film's efficiency would be 0.1%.", "The remaining notes are on the crystal's structure and ground state.", "Another structure of this formula, one from the Materials Project in space group Pmmm, lies 16 meV per atom below the crystal."]}, "run_times": {"this_property": ["HSE06 single point (32 atoms, 64 k-points): 36 s on 16 vCPUs (AMD EPYC).", "r²SCAN single point with independent-particle optics, 2 runs (32 atoms, 108 k-points): 36 s (1 k-point for the optics, 42 empty bands) and 11 min (75 empty bands, k·p interpolation between the k-points) on 4 vCPUs (AMD EPYC).", "Together these used 54 vCPU-minutes."]}}